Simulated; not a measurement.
{"property": "XPS core-level shifts at a defect", "host": "zircon, ZrSiO₄", "formula": "ZrSiO4", "space_group": "I4_1/amd", "defect": "F on a site of O next to a vacancy of O", "symbol": "F_O–v_O(+3)", "charge": 3, "series": ["Core-level shifts of F in zircon, ZrSiO₄", "Core-level shifts of the host's atoms around a guest on a site of O next to a vacancy of O in zircon, ZrSiO₄"], "method": "Every value is calculated by DFT, and not measured, in the plane-wave PAW program VASP 6.6.1. The cell has 180 sites, on a lattice from r²SCAN in our DFT code, with one mean-value k-point, a cutoff of 410 eV and the PAW files F, O, Si_GW and Zr_sv. The start is the lowest state of this charge in an earlier search of many sites, shapes and spins, in r²SCAN and HSE06. Its relaxation is in the meta-GGA r²SCAN, as a closed shell. That state's bonds, charges and core levels are used to choose at most three atoms, within 5.5 Å of the defect. On that structure, r²SCAN, the screened hybrid HSE06 and the GGA PBEsol give each one's binding energy as the difference of two total energies (ΔSCF), without and with a whole core hole. Its electron leaves the cell, the valence electrons relax, and the atoms and the other core electrons are held. The hole has no spin, and there is no spin–orbit coupling. Such an energy holds a constant of the PAW file, so only its shift is given, from a reference in the same supercell. Our own code aligns each cell with the perfect one by its far atoms' core levels, and takes out the potential of a charged defect's images, as Kumagai and Oba's point charges (Phys. Rev. B 89, 195205) in the crystal's calculated static permittivity. Bader charges are from critic2, with the smooth valence density summed in the whole density's basins, so they can differ from all-electron ones. The warm-ups start from neutral atoms' density, which in a charged cell draws a harmless warning from VASP's mixer (BRMIX).", "definitions": "A positive shift is to a higher binding energy. It's that between two peaks of one sample, with one Fermi level, in the limit of few defects. A defect that moves the Fermi level also moves all the peaks together, which isn't counted. A charged defect's own potential is counted, with no screening by free carriers or by a nearby defect of the other sign. The initial-state part is from the Kohn–Sham core level in the ground state, and the screening part is the rest, which is negative where the electrons screen the hole better than at the reference. The final state is the one that an SCF with a closed shell reached, and there are no satellites, widths or intensities. Few atoms lie beside a dilute defect, so a shift doesn't show that its peak could be seen. A small v is a vacancy.", "lab_check": "This method missed its lab check, whose mark was a mean miss of 25%. On 36 shifts of a host's atom with one or two known bonds changed, r²SCAN's mean miss was 0.63 eV, or 56% of the measured shifts' mean size (59% in HSE06 and 52% in PBEsol). Of the 34 that were measured at 0.3 eV or more, it gave 33 the right sign and 1 almost no shift, but it gave the smaller shift of Si–H in silicon the wrong sign. All are lines of O, C, Si, Ge or As, so no metal's line was checked, and none was measured at a lone defect in a bulk crystal. They are of the same bond at a surface, at an interface or in a film, where its strain, screening and charge differ. Our shift was too large in 13 of the 14 where our defect was charged (mostly O–H), and too small in 15 of the 22 where it was neutral. On 6 shifts between two forms of a guest, mostly in heavily doped or implanted samples, r²SCAN's mean miss was 2.55 eV (89%), with every sign right. Most of that miss is from two shifts in SiO₂ between forms of opposite charge, which it made about 2.5 times too large.", "known_error": "In our tests in r²SCAN, a cell about twice as large moved 35 shifts at 16 charged defects by a mean 0.02 eV (1.5% of their mean size) and at most 0.08, and 12 shifts at 6 neutral ones by a mean 0.04 eV (6%) and at most 0.15, at a deep defect in silicon. A cutoff of 600 eV with harder PAW files for the light elements moved 20 shifts by a mean 0.01 eV (0.7%). Like atoms' core levels in the perfect cells differ by up to 0.04 eV, and mostly by under 0.01, so a shift of under 0.1 eV means little. Searching 61 defects again, with three times the random moves, found a lower state at 7 of their 183 stable charges (4%).", "lines": [{"line": "F 1s", "atom": "F2", "which": "the defect's own F", "neighbours_in_r²SCAN": "2 Zr at 2.11 to 2.22 Å and 2 O at 2.43 to 2.54 Å", "Bader_charge_in_r²SCAN_e": -0.76, "against": "the line of F_O(+1) in the same crystal", "shift_eV": {"r²SCAN": -2.71, "HSE06": -2.71, "PBEsol": -2.57}, "agreement_between_methods": "The three methods agree on the sign. They span 0.14 eV, or 5% of their mean size.", "parts_in_r²SCAN_eV": {"initial_state": -2.25, "screening": -0.46}, "alignment_and_images_included_in_r²SCAN_eV": 0.44, "reference_sites_in_r²SCAN": [{"neighbours": "1 Si at 1.68 Å and 2 Zr at 2.31 to 2.53 Å", "Bader_charge_e": -0.87}]}, {"line": "Zr 3d", "atom": "Zr8", "which": "the Zr whose bonds the defect changes most, or one of several such, which is on or near a site of its own, 2.2 Å from the nearest part of the defect", "neighbours_in_r²SCAN": "7 O at 2.10 to 2.29 Å and 1 F at 2.22 Å", "Bader_charge_in_r²SCAN_e": 2.79, "against": "the line of Zr in the perfect crystal", "shift_eV": {"r²SCAN": 0.89, "HSE06": 0.9, "PBEsol": 0.87}, "agreement_between_methods": "The three methods agree on the sign. They span 0.03 eV, or 3% of their mean size.", "parts_in_r²SCAN_eV": {"initial_state": 0.79, "screening": 0.1}, "alignment_and_images_included_in_r²SCAN_eV": 0.67, "reference_sites_in_r²SCAN": [{"neighbours": "8 O at 2.13 to 2.28 Å", "Bader_charge_e": 2.75}]}, {"line": "O 1s", "atom": "O5", "which": "the O whose bonds the defect changes most, or one of several such, which is on or near a site of its own, 1.7 Å from the nearest part of the defect", "neighbours_in_r²SCAN": "2 Si at 1.69 to 1.72 Å and 2 Zr at 2.38 to 2.53 Å", "Bader_charge_in_r²SCAN_e": -1.61, "against": "the line of O in the perfect crystal", "shift_eV": {"r²SCAN": 2.91, "HSE06": 2.96, "PBEsol": 2.78}, "agreement_between_methods": "The three methods agree on the sign. They span 0.18 eV, or 6% of their mean size.", "parts_in_r²SCAN_eV": {"initial_state": 2.67, "screening": 0.24}, "alignment_and_images_included_in_r²SCAN_eV": 0.67, "reference_sites_in_r²SCAN": [{"neighbours": "1 Si at 1.62 Å and 2 Zr at 2.13 to 2.28 Å", "Bader_charge_e": -1.48}]}], "structure_in_r²SCAN": {"shape": "One Si lies between the sites, with 4 O at 1.59 to 1.70 Å. One F lies on a 3-fold site of O, with 2 Zr at 2.11 to 2.22 Å and 2 O at 2.43 to 2.54 Å. A 4-fold site of Si is empty, 1.77 Å from the Si and 1.72 Å from the F. A 3-fold site of O is empty, 2.96 Å from the Si and 2.83 Å from the F. The two empty sites are 1.62 Å apart. Those two atoms are 3.06 Å apart.", "largest_force_eV_per_Å": 0.03, "triplet_above_the_closed_shell_at_this_structure_and_k_point_eV": 4.64, "nearest_and_most_shifted_atoms": {"columns": "atom, x, y and z (Å from the defect's middle), Bader charge (e), and initial-state shift (eV; F 1s, O 1s, Si 2p and Zr 3d) from its own site in the perfect crystal, or for one of the defect's own atoms from its reference", "rows": ["Si1 1.258 1.247 -0.036 +3.17 +1.99", "F2 -1.259 -0.024 1.146 -0.76 -2.25", "O3 1.275 0.158 1.116 -1.48 +1.23", "O4 0.170 1.200 -1.196 -1.49 +1.41", "O5 1.194 2.864 0.468 -1.61 +2.67", "O6 2.872 1.207 -0.553 -1.61 +2.56", "Zr7 -3.338 -0.001 1.497 +2.77 +0.61", "Zr8 -0.031 -0.020 2.990 +2.79 +0.79", "Zr9 0.006 -3.505 -1.505 +2.72 +0.90", "O10 -0.015 -2.074 -3.290 -1.49 +0.96", "O11 -2.101 -0.004 3.424 -1.47 +0.55", "Zr12 -0.010 0.090 -3.140 +2.76 +0.91", "O13 2.016 -0.202 -2.590 -1.49 +0.98", "O14 -2.005 -0.020 -2.542 -1.48 +0.80", "O15 -0.148 2.063 2.573 -1.48 +0.83", "O16 -1.180 -3.257 0.355 -1.48 +0.86", "Si17 3.253 -0.123 -1.558 +3.18 +1.30", "Si18 -0.111 3.266 1.512 +3.18 +1.27", "Zr19 3.446 3.444 -0.022 +2.72 +1.10"]}, "references": {"F_O(+1)": "One F lies on a 3-fold site of O, with 1 Si at 1.68 Å and 2 Zr at 2.31 to 2.53 Å."}, "primitive_cell_Å": ["3.3114 3.3114 2.9940", "-3.3114 -3.3114 2.9940", "3.3114 -3.3114 -2.9940"], "supercell_matrix": [[-3, -2, -2], [2, 0, -1], [0, -1, 2]], "nearest_image_Å": 13.8}, "run_times": ["r²SCAN relaxation in VASP, with core levels and a triplet's single point, 2 runs (179 to 180 atoms): 1,967 to 2,804 s each on 16 vCPUs (AMD EPYC, Intel Xeon).", "r²SCAN relaxation of the perfect cell in VASP, with core levels (180 atoms): 726 s on 16 vCPUs (AMD EPYC).", "r²SCAN single point in VASP, and its Bader charges in critic2, 3 runs (179 to 180 atoms): 317 to 434 s each on 16 vCPUs (AMD EPYC, Intel Xeon).", "r²SCAN single points without a core hole and with each, in VASP, from a semilocal warm-up, 4 runs (179 to 180 atoms): 768 to 1,081 s each on 16 vCPUs (AMD EPYC).", "HSE06 single point without a core hole, in VASP, from a semilocal warm-up, 3 runs (179 to 180 atoms): 1,585 to 2,120 s each on 16 vCPUs (AMD EPYC, Intel Xeon).", "HSE06 single point with a core hole, in VASP, from a semilocal warm-up, 6 runs (179 to 180 atoms): 1,404 to 2,242 s each on 16 vCPUs (AMD EPYC, Intel Xeon).", "PBEsol single points without a core hole and with each, in VASP, from a semilocal warm-up, 4 runs (179 to 180 atoms): 422 to 834 s each on 16 vCPUs (AMD EPYC).", "PBEsol single point without a core hole, in VASP, from a semilocal warm-up (180 atoms): 254 s on 16 vCPUs (AMD EPYC)."]}